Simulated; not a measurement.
{"formula": "TaAl2", "space_group": "Cmcm", "property": "optical response and colour of a metal", "method": {"name": "r²SCAN", "program": "dft", "known_error": "In our tests on 21 metals, its reflectance near 633 nm missed the measured one by 4 percentage points in the median, but by 19 to 28 in copper, TiN and AuAl₂, and in an earlier test by 38 in VN."}, "notes": ["The spectrum is that of independent particles, without local fields or spin–orbit coupling. The free electrons' damping isn't calculated, but taken as 0.1 eV. The transitions between bands are smeared by 0.1 eV, and their lifetimes, which would smooth peaks and dips, are left out.", "A reflectance is a flat surface's at normal incidence, and the colour is that of its mirror reflection in daylight. They and ε are means over polarisations. The film is free-standing and has that mean ε, and the sunlight is AM1.5G. The sphere is far smaller than the wavelength, and a value for a range is a mean over photon energy.", "The lowest plasmon is taken as the first energy at which ε₁ rises through zero with an ε₂ under 2, or under 5 if that zero is sharp. The strongest peak of energy loss can lie far higher. Over 8 eV ε₁ often grazes zero, so the plasmon can be many eV wide, and another zero could have counted. Its energy hasn't been tested against measurement."], "structure": {"cell": {"a": 3.904, "b": 13.186, "c": 3.768}, "sites": [["Ta", "4c", 0, 0.0863, 0.25], ["Al", "4c", 0, 0.4241, 0.25], ["Al", "4c", 0, 0.7499, 0.25]], "relaxed_in": "r²SCAN", "starting_structure": "a calculated one from the Alexandria database"}, "values": {"unscreened_plasma_energy_of_free_electrons_eV": 4.45, "least_unscreened_plasma_energy_over_polarisations_eV": 3.61, "polarisation_of_plasmon_and_onset": "along c", "lowest_plasmon_eV": 18.2, "interband_onset_eV": null, "reflectance_percent": {"450 nm": 48, "550 nm": 52, "633 nm": 51, "650 nm": 52}, "permittivity_at_633_nm": {"ε1": 5.5, "ε2": 20}, "interband_ε2": {"0.5 eV": 36, "0.75 eV": 32, "1 eV": 27, "1.25 eV": 21, "1.5 eV": 19, "2 eV": 20, "3 eV": 15, "5 eV": 13}, "colour_CIELAB": {"L*": 77, "a*": -3, "b*": 3, "C*": 4}, "sunlight_absorbed_by_an_opaque_piece_percent": 45, "daylight_through_a_10_nm_film_percent": 22, "width_of_hyperbolic_range_eV": 0.0, "absorption_of_a_small_sphere_in_water_um2_per_um3": {"400 to 700 nm": 13, "700 to 1350 nm": 5.1}, "mean_interband_ε2_from_800_to_2500_nm": 26}, "ground_state": {"method": "r²SCAN", "program": "dft", "energy_above_hull_meV_per_atom": 63, "magnetic_order": "none"}, "notes_on_the_results": {"notes": ["The free electrons' plasma energy is 4.45 eV (3.6 along a, 3.9 along b and 5.6 along c). The plasmon is given for light polarised along c, where the crystal conducts best. That polarisation's ε₁ first rises through zero at 1.97 eV, but with an ε₂ of 16 that is too damped to count as a plasmon. The lowest zero that is sharp, or has little loss, is the plasmon at 18.20 eV.", "For light polarised along c, the ε₂ of the transitions between bands is already over 1 at 0.3 eV, the lowest energy that is looked at, so no onset is given. A clear window, in which it stays under 1 just above the plasmon, is looked for only where the plasmon lies under 5 eV.", "At 633 nm, by axis, ε is 12 + 19i along a, 4.7 + 26i along b and −0.18 + 16i along c. Depending on the polarisation, it reflects 48% along a, 55% along b and 50% along c, a contrast of 7 points.", "The absorption of a small sphere of it in water has no strong, clear peak between 0.5 and 5 eV, but rises to 35 μm² per μm³ by 5 eV. The sphere's plasmon needs ε₁ near −3.5 and a small ε₂.", "From 4.25 eV to 5.76 eV, ε₁ is negative for one polarisation and positive for another, and that is the widest of several such stretches. But to count as hyperbolic it has to be larger in size than ε₂ in both, and no such range is 0.05 eV wide. Within that stretch it comes nearest at 4.78 eV, where ε is −4.5 + 13i along a, 3.2 + 9.4i along b and 1.1 + 18i along c.", "The remaining notes are on the crystal's structure and ground state.", "Another structure of this formula, one from Alexandria in space group Pnma, lies 22 meV per atom below the crystal."]}, "run_times": {"this_property": ["r²SCAN single point with independent-particle optics (6 atoms, 672 k-points, 336-point k-mesh for the optics, 60 bands, k·p interpolation between the k-points): 44 s on 4 vCPUs (AMD EPYC)."]}}